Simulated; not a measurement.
{"formula": "Rb2BaNp2S7", "space_group": "I4/mmm", "property": "band gap", "method": {"name": "HSE06, without phonons or spin–orbit coupling", "program": "dft", "known_error": "We have no test on such magnets, and in our tests on four magnetic dioxides of actinides HSE06 missed the measured gap by 0.3 eV on average."}, "notes": ["HSE06 with spin–orbit coupling isn't set up here for magnets.", "Spin–orbit coupling, which is left out, splits a partly filled f shell, and may change this gap markedly.", "Coordinates of k are in the reciprocal axes of the conventional cell.", "The remaining notes are on the crystal's structure and ground state.", "A partly filled 5f shell has several states in r²SCAN, and a calculation can end in one that is up to 0.1 eV per atom above the lowest, with another gap and another ranking of the magnetic orders.", "The ground state's moments on neptunium are the spins alone, without the orbital moments that spin–orbit coupling brings. The real moments on neptunium, and their order, may be quite different, or they may vanish.", "r²SCAN puts the filled 5f levels of neptunium too high and the empty ones too low, so the real gap may be much wider than r²SCAN's.", "The ground state's two gaps alone don't show whether spin–orbit coupling has inverted the bands.", "r²SCAN+rVV10 can choose the wrong magnetic order, or give one to a crystal that really has none."], "caution": "The crystal's structure or ground state is in some doubt; see the notes after the results.", "values": {"band_gap_eV": 1.16, "gap_type": "direct", "valence_top_at": "zone-boundary point k = (0.5, 0.5, 0)", "conduction_bottom_at": "zone-boundary point k = (0.5, 0.5, 0)", "least_direct_gap_eV": 1.16, "band_gap_with_spin_orbit_eV": null}, "structure": {"cell": {"a": 5.208, "c": 26.242}, "sites": [["Rb", "4e", 0, 0, 0.1822], ["Ba", "2a", 0, 0, 0], ["Np", "4e", 0, 0, 0.402], ["S", "2b", 0, 0, 0.5], ["S", "4e", 0, 0, 0.3092], ["S", "8g", 0, 0.5, 0.0884]], "relaxed_in": "r²SCAN+rVV10", "starting_structure": "a calculated one from the Alexandria database"}, "ground_state": {"method": "r²SCAN+rVV10", "program": "dft", "energy_above_hull_meV_per_atom": 96, "band_gap_eV": 0.43, "band_gap_with_spin_orbit_eV": 0.2, "magnetic_order": "antiferromagnetic", "kind_of_order_is_decided_in_this_method": false}, "notes_on_the_results": {"notes": ["The remaining notes are on the crystal's structure and ground state.", "The magnetic order is undecided, since the states that were compared may fill their orbitals differently.", "A distortion to a lower symmetry strains the crystal by up to 0.5% and shifts atoms by up to 0.02 Å, which is averaged out in the structure that is given.", "A run with spin–orbit coupling can settle in several states, so it was started both afresh and from the saved density of a run without the coupling. The start from the density gives the values with the coupling, since it ended 88 meV per Np atom below the fresh start, which had no gap, or one under 0.05 eV. These starts can't rule out a still lower state. Each run that read the density was on the DFT code, and its time includes a repeat of the run that saved it."]}, "run_times": {"this_property": ["HSE06 single point with band energies, 2 runs (12 atoms, 20 k-points, bands at 4 k-points, spin-polarised): 3.1 to 13 min each on 16 vCPUs.", "PBEsol+U single point, 2 runs (12 atoms, 9 k-points, spin-polarised): 15 s to 2.1 min each on 4 vCPUs (Intel Xeon).", "PBEsol+U search for the lowest filling of the orbitals (12 atoms, 9 k-points, spin-polarised, light settings): 7.9 min on 4 vCPUs (Intel Xeon).", "Together these used 5.1 vCPU-hours."]}}